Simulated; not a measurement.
{"formula": "ZrIrAs", "space_group": "F-43m", "property": "band gap under pressure", "method": {"name": "r²SCAN, from cells of slightly less and more volume with the shape and atoms relaxed, at 0 K", "program": "dft", "known_error": "In our tests of r²SCAN on nine mostly stiff crystals without moments, the gap's dE/d ln V was on average 1.0 eV from the measured one and its dE/dP 7 meV per GPa, though a soft crystal's error per GPa can be many times that."}, "notes": ["The slopes leave out spin–orbit coupling, which can change them.", "The remaining notes are on the crystal's structure and ground state.", "With spin–orbit coupling a gap in r²SCAN is usually too narrow, so it needn't be nearer the real one than the gap without."], "structure": {"cell": {"a": 6.123}, "sites": [["Zr", "4a", 0, 0, 0], ["Ir", "4c", 0.25, 0.25, 0.25], ["As", "4b", 0.5, 0.5, 0.5]], "relaxed_in": "r²SCAN", "starting_structure": "a calculated one from the Materials Project"}, "values": {"gap_slope_with_pressure_meV_per_GPa": 47.9, "gap_slope_with_log_volume_eV": -8.13, "least_direct_gap_slope_with_log_volume_eV": -8.13, "hydrostatic_bulk_modulus_GPa": 170}, "ground_state": {"method": "r²SCAN", "program": "dft", "energy_above_hull_meV_per_atom": 0, "band_gap_eV": 0.66, "band_gap_with_spin_orbit_eV": 0.48, "magnetic_order": "none"}, "notes_on_the_results": {"notes": ["With 2% less and more volume (steps of 0.02 in ln V), and the shape and atoms relaxed, the pressure changes by +3.55 and −3.24 GPa, which is a bulk modulus of 170 GPa.", "The r²SCAN gap changes by +165 meV when squeezed and by −160 meV when stretched, so dE/d ln V is −8.13 eV and dE/dP is 47.9 meV per GPa.", "The gap stays direct, so the least direct gap has nearly the same slope.", "The remaining notes are on the crystal's structure and ground state.", "At its size, the gap in r²SCAN is typically 20 to 40% too narrow, by our tests, and can be under half the real one."]}, "run_times": {"this_property": ["r²SCAN relaxation in a fixed cell, 3 runs (3 atoms, 9×9×9 k-mesh, 1 step): 6 to 8 s each on 4 vCPUs (AMD EPYC), summing to 21 s.", "r²SCAN single point with band energies, 3 runs (3 atoms, 7×7×7 k-mesh, bands at 32 k-points): 6 to 7 s each on 4 vCPUs (AMD EPYC), summing to 19 s.", "Together these used 2.7 vCPU-minutes."]}}